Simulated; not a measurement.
{"series": "one dangling bond's passivants (at H166, a dangling bond on Si, backed by three N) in a stack of Si₃N₄ on the polar faces of GaN, by the passivant", "what_changes": "the passivant", "about": "These values are gathered from the members' own records, and the series may have further members that aren't given here. A pair of members is compared in the methods that have both. The methods disagree on it if two put it in opposite orders, each by more than any stated margin, and it's otherwise too close to tell if one is within that margin. Signs are counted likewise. A percentage is null where the mean size is within the margin. Agreement between methods doesn't show that they're right.", "quantities": [{"quantity": "the energy that passivation takes up, in eV, with atoms exchanged with their elements and the Fermi level at mid-gap in GaN", "methods_and_checks": ["Plane-wave PAW DFT, with waves that fade out about a cutoff of 510 eV and end at 561, the one k-point (¼, ¼, ¼) and 0.01 eV of Gaussian smearing. The meta-GGA r²SCAN and the screened hybrid HSE06 each relaxed all the atoms, at a fixed lattice. The learned potential PET-MAD proposed the forms. Each defect is in its lowest held charge, and a group such as OH is whole unless a note says otherwise. A layer's band edges are calculated apart, in the same functional on a k-mesh, and lined up by the potential at its inner atoms. They are the bulk material's, and lack a thin layer's confinement, though a monolayer's are those of the lone sheet. A crystal's have r²SCAN's shift from spin–orbit coupling, which nothing else has, and a glass's lie in the tails of its bands. Against 10 measured activation energies of H₂'s reaction with dangling bonds and of the H's loss, with zero-point terms, HSE06 was 0.35 eV off on average (16% of their size). That missed our marks, but beat predicting no change between like cases. The others' mean misses were: HISS 0.36 eV (17%), r²SCAN 0.39 eV (18%). At the Si and Ge of a channel, its barriers counted from H₂ in the gas were on average 0.33 eV too low (21%), and its energies to free an H atom 0.48 eV too high (18%). Some of the measured barriers count from H₂ dissolved in the oxide, which could move that first error by 0.1 eV (6%) either way. Those are all in Si, SiGe, SiC or SiO₂, and no other material's, passivant's or step's energy was checked. r²SCAN's anharmonic X–H stretches were on average 2.6% from 12 measured ones, some of them on free surfaces. That failed our check, as it did no better between like cases than predicting no change. Against 10 measured levels of dangling bonds at Si and SiC under SiO₂, HSE06 was 0.58 eV off on average (28% of the gap). That failed our check, as it did no better between like cases than predicting no change. On Si its +1/0 levels were on average 0.31 eV too low (28%), and its 0/−1 levels 0.13 eV too high (12%). On SiC those of a C adatom over a second-layer C, which may not be the measured centre, were 2.01 eV too high (62%). On the hollow site, which was tried afterwards, its +1/0 level was 0.43 eV too low (13%), and its 0/−1 level 0.92 eV too high (28%). Against 46 measured levels of main-group defects in bulk crystals, placed in the middle of such stacks' channels, HSE06 gave a value for 43, and was 0.13 eV off on average (7% of the gap). That missed our marks, but beat predicting no change between like cases. Against 24 measured levels of transition metals placed likewise, HSE06 was 0.18 eV off on average (13% of the gap). That passed our check. Against 9 measured levels in insulators, which are less surely assigned, HSE06 gave a value for 7, and was 0.54 eV off on average (8% of the insulator's calculated gap), mostly too low. That missed our marks, but beat predicting no change between like cases. Against 36 measured valence offsets at insulators, HSE06 was 0.73 eV off on average (36% of their size), mostly too low. That missed our marks, but beat predicting no change between like cases. HSE06's isotropic hyperfine couplings were a median of 22% from 9 measured ones. That missed our marks, but beat predicting no change between like cases. For Si₃N₄ on the polar faces of GaN, the HSE06 barrier for holes from amorphous Si₃N₄ into GaN, at its (0001) face, is 0.10 eV (23%) over the median of 4 laboratories' measurements, which span 1.6 eV. For Si₃N₄ on the polar faces of GaN, the HSE06 barrier for holes from GaN into amorphous Si₃N₄, at its (000-1) face, is 0.51 eV (11% of the latter layer's calculated gap) under the median of 2 laboratories' measurements. At the nitride's K centre (a dangling bond on Si with three N behind it), HSE06 had the neutral's spin on that Si, as measured, at 6 of 6 sites, and the measured negative U at 2 of 6 sites (with no value at 1). The mean of its two levels was 1.22 eV too low (27% of the gap). This is no independent check. "], "members": [{"member": "As in place of the Si", "HSE06": 0.91, "HISS": 1.0, "r²SCAN": 1.02}, {"member": "B in place of the Si", "HSE06": -1.52, "HISS": -1.43, "r²SCAN": -1.35}, {"member": "F", "note": "The stack was built round an H atom at this site, so a larger passivant may have less room than one that was there as the insulator grew.", "HSE06": -5.71, "HISS": -6.03, "r²SCAN": -5.83}, {"member": "H", "note": "At the valence edge the capped site is only metastable, as HSE06 puts it 3.41 eV over the bare defect and a separate proton. The energies given are the capped site's, and no form with the H as a proton beside the bare defect is counted.", "HSE06": -1.73, "HISS": -1.83, "r²SCAN": -1.69}, {"member": "NH₂", "note": "The stack was built round an H atom at this site, so a larger passivant may have less room than one that was there as the insulator grew.", "HSE06": -2.7, "HISS": -3.03, "r²SCAN": -2.75}, {"member": "P in place of the Si", "HSE06": -0.22, "HISS": -0.16, "r²SCAN": -0.05}, {"member": "SH", "note": "At mid-gap HSE06 has the charge 0 when bare, and +2 with the passivant. The stack was built round an H atom at this site, so a larger passivant may have less room than one that was there as the insulator grew. In HSE06 the passivant isn't only a cap, as it also bonds to other atoms: in charge +2, N236. Such a charge's energies aren't those of one bond. With the passivant: In HSE06's charge +2 the defect's rebonding has left Si230 short of a bond, about 4 Å away and 2.1 Å into the amorphous Si₃N₄ from interface 2, the N face, (000-1), of GaN under Si₃N₄. A carrier on such an atom counts as staying at the defect, but the place given and the model of the images don't follow it there. With the passivant: In HSE06's charge +1 one of the stack's own H atoms has left its bond (N177–H178), which makes another defect. Its energy and levels include that reaction. ", "HSE06": -1.41, "HISS": -1.74, "r²SCAN": -1.11}, {"member": "Sb in place of the Si", "note": "With the passivant: In HSE06's charge +2 the stack's own anions have bonded to each other (N273–N283), which takes two holes. A level that makes such a bond may be the stack's own, and the search reaches it beside only some defects. ", "HSE06": 1.57, "HISS": 1.69, "r²SCAN": 1.56}], "agreement": {"margin": 0.05, "all methods": {"on_each_member's_sign": {"agree": 7, "disagree": 0, "too_close_to_tell": 1}, "on_each_pair's_order": {"agree": 27, "disagree": 1}}, "HISS against HSE06": {"on_each_member's_sign": {"agree": 8, "disagree": 0}, "on_each_pair's_order": {"agree": 27, "disagree": 1}, "mean_difference": -0.09, "mean_absolute_difference_as_percent_of_the_mean_size": 9.1, "mean_absolute_difference_in_changes_between_members_as_percent_of_their_mean_size": 9.0}, "r²SCAN against HSE06": {"on_each_member's_sign": {"agree": 7, "disagree": 0, "too_close_to_tell": 1}, "on_each_pair's_order": {"agree": 28, "disagree": 0}, "mean_difference": 0.0762, "mean_absolute_difference_as_percent_of_the_mean_size": 6.2, "mean_absolute_difference_in_changes_between_members_as_percent_of_their_mean_size": 6.3}}}, {"quantity": "the level 0/−1 with the passivant, in eV over the valence edge of GaN", "methods_and_checks": ["Plane-wave PAW DFT, with waves that fade out about a cutoff of 510 eV and end at 561, the one k-point (¼, ¼, ¼) and 0.01 eV of Gaussian smearing. The meta-GGA r²SCAN and the screened hybrid HSE06 each relaxed all the atoms, at a fixed lattice. The learned potential PET-MAD proposed the forms. Each defect is in its lowest held charge, and a group such as OH is whole unless a note says otherwise. A layer's band edges are calculated apart, in the same functional on a k-mesh, and lined up by the potential at its inner atoms. They are the bulk material's, and lack a thin layer's confinement, though a monolayer's are those of the lone sheet. A crystal's have r²SCAN's shift from spin–orbit coupling, which nothing else has, and a glass's lie in the tails of its bands. Against 10 measured activation energies of H₂'s reaction with dangling bonds and of the H's loss, with zero-point terms, HSE06 was 0.35 eV off on average (16% of their size). That missed our marks, but beat predicting no change between like cases. The others' mean misses were: HISS 0.36 eV (17%), r²SCAN 0.39 eV (18%). At the Si and Ge of a channel, its barriers counted from H₂ in the gas were on average 0.33 eV too low (21%), and its energies to free an H atom 0.48 eV too high (18%). Some of the measured barriers count from H₂ dissolved in the oxide, which could move that first error by 0.1 eV (6%) either way. Those are all in Si, SiGe, SiC or SiO₂, and no other material's, passivant's or step's energy was checked. r²SCAN's anharmonic X–H stretches were on average 2.6% from 12 measured ones, some of them on free surfaces. That failed our check, as it did no better between like cases than predicting no change. Against 10 measured levels of dangling bonds at Si and SiC under SiO₂, HSE06 was 0.58 eV off on average (28% of the gap). That failed our check, as it did no better between like cases than predicting no change. On Si its +1/0 levels were on average 0.31 eV too low (28%), and its 0/−1 levels 0.13 eV too high (12%). On SiC those of a C adatom over a second-layer C, which may not be the measured centre, were 2.01 eV too high (62%). On the hollow site, which was tried afterwards, its +1/0 level was 0.43 eV too low (13%), and its 0/−1 level 0.92 eV too high (28%). Against 46 measured levels of main-group defects in bulk crystals, placed in the middle of such stacks' channels, HSE06 gave a value for 43, and was 0.13 eV off on average (7% of the gap). That missed our marks, but beat predicting no change between like cases. Against 24 measured levels of transition metals placed likewise, HSE06 was 0.18 eV off on average (13% of the gap). That passed our check. Against 9 measured levels in insulators, which are less surely assigned, HSE06 gave a value for 7, and was 0.54 eV off on average (8% of the insulator's calculated gap), mostly too low. That missed our marks, but beat predicting no change between like cases. Against 36 measured valence offsets at insulators, HSE06 was 0.73 eV off on average (36% of their size), mostly too low. That missed our marks, but beat predicting no change between like cases. HSE06's isotropic hyperfine couplings were a median of 22% from 9 measured ones. That missed our marks, but beat predicting no change between like cases. For Si₃N₄ on the polar faces of GaN, the HSE06 barrier for holes from amorphous Si₃N₄ into GaN, at its (0001) face, is 0.10 eV (23%) over the median of 4 laboratories' measurements, which span 1.6 eV. For Si₃N₄ on the polar faces of GaN, the HSE06 barrier for holes from GaN into amorphous Si₃N₄, at its (000-1) face, is 0.51 eV (11% of the latter layer's calculated gap) under the median of 2 laboratories' measurements. At the nitride's K centre (a dangling bond on Si with three N behind it), HSE06 had the neutral's spin on that Si, as measured, at 6 of 6 sites, and the measured negative U at 2 of 6 sites (with no value at 1). The mean of its two levels was 1.22 eV too low (27% of the gap). This is no independent check. "], "members": [{"member": "As in place of the Si", "HSE06": 2.81, "HISS": 3.27, "TASK": 2.36, "r²SCAN": 2.08}, {"member": "P in place of the Si", "HSE06": 3.23, "HISS": 3.69, "TASK": 2.78, "r²SCAN": 2.48}, {"member": "Sb in place of the Si", "note": "With the passivant: In HSE06's charge +2 the stack's own anions have bonded to each other (N273–N283), which takes two holes. A level that makes such a bond may be the stack's own, and the search reaches it beside only some defects. ", "HSE06": 2.62, "HISS": 3.12, "TASK": 2.27, "r²SCAN": 1.93}], "agreement": {"margin": 0.05, "HISS against HSE06": {"on_each_member's_sign": {"agree": 3, "disagree": 0}, "on_each_pair's_order": {"agree": 3, "disagree": 0}, "mean_difference": 0.473, "mean_absolute_difference_as_percent_of_the_mean_size": 16.4, "mean_absolute_difference_in_changes_between_members_as_percent_of_their_mean_size": 6.6}, "TASK against HSE06": {"on_each_member's_sign": {"agree": 3, "disagree": 0}, "on_each_pair's_order": {"agree": 3, "disagree": 0}, "mean_difference": -0.417, "mean_absolute_difference_as_percent_of_the_mean_size": 14.4, "mean_absolute_difference_in_changes_between_members_as_percent_of_their_mean_size": 16.4}, "r²SCAN against HSE06": {"on_each_member's_sign": {"agree": 3, "disagree": 0}, "on_each_pair's_order": {"agree": 3, "disagree": 0}, "mean_difference": -0.723, "mean_absolute_difference_as_percent_of_the_mean_size": 25.1, "mean_absolute_difference_in_changes_between_members_as_percent_of_their_mean_size": 9.8}}}, {"quantity": "the level −1/−2 with the passivant, in eV over the valence edge of GaN", "methods_and_checks": ["Plane-wave PAW DFT, with waves that fade out about a cutoff of 510 eV and end at 561, the one k-point (¼, ¼, ¼) and 0.01 eV of Gaussian smearing. The meta-GGA r²SCAN and the screened hybrid HSE06 each relaxed all the atoms, at a fixed lattice. The learned potential PET-MAD proposed the forms. Each defect is in its lowest held charge, and a group such as OH is whole unless a note says otherwise. A layer's band edges are calculated apart, in the same functional on a k-mesh, and lined up by the potential at its inner atoms. They are the bulk material's, and lack a thin layer's confinement, though a monolayer's are those of the lone sheet. A crystal's have r²SCAN's shift from spin–orbit coupling, which nothing else has, and a glass's lie in the tails of its bands. Against 10 measured activation energies of H₂'s reaction with dangling bonds and of the H's loss, with zero-point terms, HSE06 was 0.35 eV off on average (16% of their size). That missed our marks, but beat predicting no change between like cases. The others' mean misses were: HISS 0.36 eV (17%), r²SCAN 0.39 eV (18%). At the Si and Ge of a channel, its barriers counted from H₂ in the gas were on average 0.33 eV too low (21%), and its energies to free an H atom 0.48 eV too high (18%). Some of the measured barriers count from H₂ dissolved in the oxide, which could move that first error by 0.1 eV (6%) either way. Those are all in Si, SiGe, SiC or SiO₂, and no other material's, passivant's or step's energy was checked. r²SCAN's anharmonic X–H stretches were on average 2.6% from 12 measured ones, some of them on free surfaces. That failed our check, as it did no better between like cases than predicting no change. Against 10 measured levels of dangling bonds at Si and SiC under SiO₂, HSE06 was 0.58 eV off on average (28% of the gap). That failed our check, as it did no better between like cases than predicting no change. On Si its +1/0 levels were on average 0.31 eV too low (28%), and its 0/−1 levels 0.13 eV too high (12%). On SiC those of a C adatom over a second-layer C, which may not be the measured centre, were 2.01 eV too high (62%). On the hollow site, which was tried afterwards, its +1/0 level was 0.43 eV too low (13%), and its 0/−1 level 0.92 eV too high (28%). Against 46 measured levels of main-group defects in bulk crystals, placed in the middle of such stacks' channels, HSE06 gave a value for 43, and was 0.13 eV off on average (7% of the gap). That missed our marks, but beat predicting no change between like cases. Against 24 measured levels of transition metals placed likewise, HSE06 was 0.18 eV off on average (13% of the gap). That passed our check. Against 9 measured levels in insulators, which are less surely assigned, HSE06 gave a value for 7, and was 0.54 eV off on average (8% of the insulator's calculated gap), mostly too low. That missed our marks, but beat predicting no change between like cases. Against 36 measured valence offsets at insulators, HSE06 was 0.73 eV off on average (36% of their size), mostly too low. That missed our marks, but beat predicting no change between like cases. HSE06's isotropic hyperfine couplings were a median of 22% from 9 measured ones. That missed our marks, but beat predicting no change between like cases. For Si₃N₄ on the polar faces of GaN, the HSE06 barrier for holes from amorphous Si₃N₄ into GaN, at its (0001) face, is 0.10 eV (23%) over the median of 4 laboratories' measurements, which span 1.6 eV. For Si₃N₄ on the polar faces of GaN, the HSE06 barrier for holes from GaN into amorphous Si₃N₄, at its (000-1) face, is 0.51 eV (11% of the latter layer's calculated gap) under the median of 2 laboratories' measurements. At the nitride's K centre (a dangling bond on Si with three N behind it), HSE06 had the neutral's spin on that Si, as measured, at 6 of 6 sites, and the measured negative U at 2 of 6 sites (with no value at 1). The mean of its two levels was 1.22 eV too low (27% of the gap). This is no independent check. "], "members": [{"member": "As in place of the Si", "HSE06": 3.31, "HISS": 3.85, "TASK": 3.0, "r²SCAN": 2.74}, {"member": "P in place of the Si", "HSE06": 3.54, "HISS": 4.14, "TASK": 3.23, "r²SCAN": 2.96}, {"member": "Sb in place of the Si", "note": "With the passivant: In HSE06's charge +2 the stack's own anions have bonded to each other (N273–N283), which takes two holes. A level that makes such a bond may be the stack's own, and the search reaches it beside only some defects. ", "HSE06": 3.33, "HISS": 3.85, "TASK": 3.06, "r²SCAN": 2.78}], "agreement": {"margin": 0.05, "HISS against HSE06": {"on_each_member's_sign": {"agree": 3, "disagree": 0}, "on_each_pair's_order": {"agree": 2, "disagree": 0, "too_close_to_tell": 1}, "mean_difference": 0.553, "mean_absolute_difference_as_percent_of_the_mean_size": 16.3, "mean_absolute_difference_in_changes_between_members_as_percent_of_their_mean_size": 34.8}, "TASK against HSE06": {"on_each_member's_sign": {"agree": 3, "disagree": 0}, "on_each_pair's_order": {"agree": 2, "disagree": 0, "too_close_to_tell": 1}, "mean_difference": -0.297, "mean_absolute_difference_as_percent_of_the_mean_size": 8.7, "mean_absolute_difference_in_changes_between_members_as_percent_of_their_mean_size": 17.4}, "r²SCAN against HSE06": {"on_each_member's_sign": {"agree": 3, "disagree": 0}, "on_each_pair's_order": {"agree": 2, "disagree": 0, "too_close_to_tell": 1}, "mean_difference": -0.567, "mean_absolute_difference_as_percent_of_the_mean_size": 16.7, "mean_absolute_difference_in_changes_between_members_as_percent_of_their_mean_size": 13.0}}}, {"quantity": "the binding energy against the free atoms or radicals, in eV, with the Fermi level at mid-gap in GaN", "methods_and_checks": ["Plane-wave PAW DFT, with waves that fade out about a cutoff of 510 eV and end at 561, the one k-point (¼, ¼, ¼) and 0.01 eV of Gaussian smearing. The meta-GGA r²SCAN and the screened hybrid HSE06 each relaxed all the atoms, at a fixed lattice. The learned potential PET-MAD proposed the forms. Each defect is in its lowest held charge, and a group such as OH is whole unless a note says otherwise. A layer's band edges are calculated apart, in the same functional on a k-mesh, and lined up by the potential at its inner atoms. They are the bulk material's, and lack a thin layer's confinement, though a monolayer's are those of the lone sheet. A crystal's have r²SCAN's shift from spin–orbit coupling, which nothing else has, and a glass's lie in the tails of its bands. Against 10 measured activation energies of H₂'s reaction with dangling bonds and of the H's loss, with zero-point terms, HSE06 was 0.35 eV off on average (16% of their size). That missed our marks, but beat predicting no change between like cases. The others' mean misses were: HISS 0.36 eV (17%), r²SCAN 0.39 eV (18%). At the Si and Ge of a channel, its barriers counted from H₂ in the gas were on average 0.33 eV too low (21%), and its energies to free an H atom 0.48 eV too high (18%). Some of the measured barriers count from H₂ dissolved in the oxide, which could move that first error by 0.1 eV (6%) either way. Those are all in Si, SiGe, SiC or SiO₂, and no other material's, passivant's or step's energy was checked. r²SCAN's anharmonic X–H stretches were on average 2.6% from 12 measured ones, some of them on free surfaces. That failed our check, as it did no better between like cases than predicting no change. Against 10 measured levels of dangling bonds at Si and SiC under SiO₂, HSE06 was 0.58 eV off on average (28% of the gap). That failed our check, as it did no better between like cases than predicting no change. On Si its +1/0 levels were on average 0.31 eV too low (28%), and its 0/−1 levels 0.13 eV too high (12%). On SiC those of a C adatom over a second-layer C, which may not be the measured centre, were 2.01 eV too high (62%). On the hollow site, which was tried afterwards, its +1/0 level was 0.43 eV too low (13%), and its 0/−1 level 0.92 eV too high (28%). Against 46 measured levels of main-group defects in bulk crystals, placed in the middle of such stacks' channels, HSE06 gave a value for 43, and was 0.13 eV off on average (7% of the gap). That missed our marks, but beat predicting no change between like cases. Against 24 measured levels of transition metals placed likewise, HSE06 was 0.18 eV off on average (13% of the gap). That passed our check. Against 9 measured levels in insulators, which are less surely assigned, HSE06 gave a value for 7, and was 0.54 eV off on average (8% of the insulator's calculated gap), mostly too low. That missed our marks, but beat predicting no change between like cases. Against 36 measured valence offsets at insulators, HSE06 was 0.73 eV off on average (36% of their size), mostly too low. That missed our marks, but beat predicting no change between like cases. HSE06's isotropic hyperfine couplings were a median of 22% from 9 measured ones. That missed our marks, but beat predicting no change between like cases. For Si₃N₄ on the polar faces of GaN, the HSE06 barrier for holes from amorphous Si₃N₄ into GaN, at its (0001) face, is 0.10 eV (23%) over the median of 4 laboratories' measurements, which span 1.6 eV. For Si₃N₄ on the polar faces of GaN, the HSE06 barrier for holes from GaN into amorphous Si₃N₄, at its (000-1) face, is 0.51 eV (11% of the latter layer's calculated gap) under the median of 2 laboratories' measurements. At the nitride's K centre (a dangling bond on Si with three N behind it), HSE06 had the neutral's spin on that Si, as measured, at 6 of 6 sites, and the measured negative U at 2 of 6 sites (with no value at 1). The mean of its two levels was 1.22 eV too low (27% of the gap). This is no independent check. "], "members": [{"member": "F", "note": "The stack was built round an H atom at this site, so a larger passivant may have less room than one that was there as the insulator grew.", "HSE06": 6.49, "HISS": 6.68, "r²SCAN": 6.69}, {"member": "H", "note": "At the valence edge the capped site is only metastable, as HSE06 puts it 3.41 eV over the bare defect and a separate proton. The energies given are the capped site's, and no form with the H as a proton beside the bare defect is counted.", "HSE06": 4.0, "HISS": 4.1, "r²SCAN": 4.02}, {"member": "NH₂", "note": "The stack was built round an H atom at this site, so a larger passivant may have less room than one that was there as the insulator grew.", "HSE06": 4.18, "HISS": 4.38, "r²SCAN": 4.23}, {"member": "SH", "note": "At mid-gap HSE06 has the charge 0 when bare, and +2 with the passivant. The stack was built round an H atom at this site, so a larger passivant may have less room than one that was there as the insulator grew. In HSE06 the passivant isn't only a cap, as it also bonds to other atoms: in charge +2, N236. Such a charge's energies aren't those of one bond. With the passivant: In HSE06's charge +2 the defect's rebonding has left Si230 short of a bond, about 4 Å away and 2.1 Å into the amorphous Si₃N₄ from interface 2, the N face, (000-1), of GaN under Si₃N₄. A carrier on such an atom counts as staying at the defect, but the place given and the model of the images don't follow it there. With the passivant: In HSE06's charge +1 one of the stack's own H atoms has left its bond (N177–H178), which makes another defect. Its energy and levels include that reaction. ", "HSE06": 2.75, "HISS": 2.97, "r²SCAN": 2.55}], "agreement": {"margin": 0.05, "all methods": {"on_each_member's_sign": {"agree": 4, "disagree": 0}, "on_each_pair's_order": {"agree": 6, "disagree": 0}}, "HISS against HSE06": {"on_each_member's_sign": {"agree": 4, "disagree": 0}, "on_each_pair's_order": {"agree": 6, "disagree": 0}, "mean_difference": 0.177, "mean_absolute_difference_as_percent_of_the_mean_size": 4.1, "mean_absolute_difference_in_changes_between_members_as_percent_of_their_mean_size": 3.2}, "r²SCAN against HSE06": {"on_each_member's_sign": {"agree": 4, "disagree": 0}, "on_each_pair's_order": {"agree": 6, "disagree": 0}, "mean_difference": 0.0175, "mean_absolute_difference_as_percent_of_the_mean_size": 2.7, "mean_absolute_difference_in_changes_between_members_as_percent_of_their_mean_size": 10.8}}}, {"quantity": "the level +2/0 with the passivant, in eV over the valence edge of GaN", "methods_and_checks": ["Plane-wave PAW DFT, with waves that fade out about a cutoff of 510 eV and end at 561, the one k-point (¼, ¼, ¼) and 0.01 eV of Gaussian smearing. The meta-GGA r²SCAN and the screened hybrid HSE06 each relaxed all the atoms, at a fixed lattice. The learned potential PET-MAD proposed the forms. Each defect is in its lowest held charge, and a group such as OH is whole unless a note says otherwise. A layer's band edges are calculated apart, in the same functional on a k-mesh, and lined up by the potential at its inner atoms. They are the bulk material's, and lack a thin layer's confinement, though a monolayer's are those of the lone sheet. A crystal's have r²SCAN's shift from spin–orbit coupling, which nothing else has, and a glass's lie in the tails of its bands. Against 10 measured activation energies of H₂'s reaction with dangling bonds and of the H's loss, with zero-point terms, HSE06 was 0.35 eV off on average (16% of their size). That missed our marks, but beat predicting no change between like cases. The others' mean misses were: HISS 0.36 eV (17%), r²SCAN 0.39 eV (18%). At the Si and Ge of a channel, its barriers counted from H₂ in the gas were on average 0.33 eV too low (21%), and its energies to free an H atom 0.48 eV too high (18%). Some of the measured barriers count from H₂ dissolved in the oxide, which could move that first error by 0.1 eV (6%) either way. Those are all in Si, SiGe, SiC or SiO₂, and no other material's, passivant's or step's energy was checked. r²SCAN's anharmonic X–H stretches were on average 2.6% from 12 measured ones, some of them on free surfaces. That failed our check, as it did no better between like cases than predicting no change. Against 10 measured levels of dangling bonds at Si and SiC under SiO₂, HSE06 was 0.58 eV off on average (28% of the gap). That failed our check, as it did no better between like cases than predicting no change. On Si its +1/0 levels were on average 0.31 eV too low (28%), and its 0/−1 levels 0.13 eV too high (12%). On SiC those of a C adatom over a second-layer C, which may not be the measured centre, were 2.01 eV too high (62%). On the hollow site, which was tried afterwards, its +1/0 level was 0.43 eV too low (13%), and its 0/−1 level 0.92 eV too high (28%). Against 46 measured levels of main-group defects in bulk crystals, placed in the middle of such stacks' channels, HSE06 gave a value for 43, and was 0.13 eV off on average (7% of the gap). That missed our marks, but beat predicting no change between like cases. Against 24 measured levels of transition metals placed likewise, HSE06 was 0.18 eV off on average (13% of the gap). That passed our check. Against 9 measured levels in insulators, which are less surely assigned, HSE06 gave a value for 7, and was 0.54 eV off on average (8% of the insulator's calculated gap), mostly too low. That missed our marks, but beat predicting no change between like cases. Against 36 measured valence offsets at insulators, HSE06 was 0.73 eV off on average (36% of their size), mostly too low. That missed our marks, but beat predicting no change between like cases. HSE06's isotropic hyperfine couplings were a median of 22% from 9 measured ones. That missed our marks, but beat predicting no change between like cases. For Si₃N₄ on the polar faces of GaN, the HSE06 barrier for holes from amorphous Si₃N₄ into GaN, at its (0001) face, is 0.10 eV (23%) over the median of 4 laboratories' measurements, which span 1.6 eV. For Si₃N₄ on the polar faces of GaN, the HSE06 barrier for holes from GaN into amorphous Si₃N₄, at its (000-1) face, is 0.51 eV (11% of the latter layer's calculated gap) under the median of 2 laboratories' measurements. At the nitride's K centre (a dangling bond on Si with three N behind it), HSE06 had the neutral's spin on that Si, as measured, at 6 of 6 sites, and the measured negative U at 2 of 6 sites (with no value at 1). The mean of its two levels was 1.22 eV too low (27% of the gap). This is no independent check. "], "members": [{"member": "P in place of the Si", "HSE06": 1.05, "HISS": 1.42, "TASK": 0.73}, {"member": "SH", "note": "The stack was built round an H atom at this site, so a larger passivant may have less room than one that was there as the insulator grew. In HSE06 the passivant isn't only a cap, as it also bonds to other atoms: in charge +2, N236. Such a charge's energies aren't those of one bond. With the passivant: In HSE06's charge +2 the defect's rebonding has left Si230 short of a bond, about 4 Å away and 2.1 Å into the amorphous Si₃N₄ from interface 2, the N face, (000-1), of GaN under Si₃N₄. A carrier on such an atom counts as staying at the defect, but the place given and the model of the images don't follow it there. With the passivant: In HSE06's charge +1 one of the stack's own H atoms has left its bond (N177–H178), which makes another defect. Its energy and levels include that reaction. ", "HSE06": 1.84, "HISS": 2.3, "TASK": 1.19, "r²SCAN": 1.28}], "agreement": {"margin": 0.05, "HISS against HSE06": {"on_each_member's_sign": {"agree": 2, "disagree": 0}, "on_each_pair's_order": {"agree": 1, "disagree": 0}, "mean_difference": 0.415, "mean_absolute_difference_as_percent_of_the_mean_size": 28.7, "mean_absolute_difference_in_changes_between_members_as_percent_of_their_mean_size": 11.4}, "TASK against HSE06": {"on_each_member's_sign": {"agree": 2, "disagree": 0}, "on_each_pair's_order": {"agree": 1, "disagree": 0}, "mean_difference": -0.485, "mean_absolute_difference_as_percent_of_the_mean_size": 33.6, "mean_absolute_difference_in_changes_between_members_as_percent_of_their_mean_size": 41.8}}}]}